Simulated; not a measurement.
{"formula": "Ba3MnSb2O9", "space_group": "C2/c", "property": "infrared spectrum", "method": {"name": "r²SCAN+U (U = 1.7 eV on Mn), from the harmonic vibrations at Γ and the Born charges, with those charges from Berry phases, and with the electronic permittivity in HSE06", "program": "dft", "known_error": "In our tests of r²SCAN on 200 measured infrared and Raman lines of 41 crystals, half of the frequencies were within 1.6% and nine in ten within 7%, soft ones worst, but no intensity was compared with a measurement; none of those tests was on a magnet."}, "notes": ["By symmetry, the optical modes are 20Ag + 22Bg, seen in Raman spectra alone; and 22Au + 23Bu, seen in infrared spectra alone.", "Only a few kinds of bond are examined in naming a mode's motion, so it may also stretch others.", "The lines are at their harmonic, transverse frequencies. Stability away from Γ wasn't calculated. Intensities are areas, averaged over directions and for a mole of the formula as it's written. A relative one has the largest as 100, and is null where symmetry forbids the line. Brackets give the direction of the field that is absorbed. Only the main shares of the kinetic energy are given.", "The values leave out spin–orbit coupling.", "The remaining notes are on the crystal's structure and ground state.", "In our tests on oxides of divalent Mn or Ni, the gap in r²SCAN with a U was mostly too narrow, by up to 1.8 eV.", "r²SCAN+U can choose the wrong magnetic order, or give one to a crystal that really has none."], "caution": "Some of these results are doubtful; see the notes after them.", "values": {"infrared_active_lines": 45, "strongest_line_cm-1": 294, "its_intensity_km_per_mol": 1278, "total_intensity_km_per_mol": 9670, "highest_polar_longitudinal_frequency_cm-1": 722, "lines": [{"frequency_cm-1": 29, "symmetry": "Bg", "relative_intensity": null, "raman_active": true, "kinetic_energy": "O 71%, Sb 16%"}, {"frequency_cm-1": 35, "symmetry": "Bg", "relative_intensity": null, "raman_active": true, "kinetic_energy": "O 87%"}, {"frequency_cm-1": 47, "symmetry": "Ag", "relative_intensity": null, "raman_active": true, "kinetic_energy": "Ba 48%, O 27%, Sb 24%"}, {"frequency_cm-1": 48, "symmetry": "Bu (⊥ b)", "relative_intensity": 0, "raman_active": false, "kinetic_energy": "Ba 46%, O 22%, Sb 22%"}, {"frequency_cm-1": 49, "symmetry": "Au (∥ b)", "relative_intensity": 0, "raman_active": false, "kinetic_energy": "Ba 48%, O 21%, Sb 21%"}, {"frequency_cm-1": 52, "symmetry": "Bg", "relative_intensity": null, "raman_active": true, "kinetic_energy": "Ba 53%, Sb 24%, O 22%"}, {"frequency_cm-1": 60, "symmetry": "Ag", "relative_intensity": null, "raman_active": true, "kinetic_energy": "O 43%, Ba 33%, Sb 24%"}, {"frequency_cm-1": 76, "symmetry": "Bg", "relative_intensity": null, "raman_active": true, "kinetic_energy": "Ba 92%"}, {"frequency_cm-1": 80, "symmetry": "Bu (⊥ b)", "relative_intensity": 2, "raman_active": false, "kinetic_energy": "Ba 91%"}, {"frequency_cm-1": 86, "symmetry": "Ag", "relative_intensity": null, "raman_active": true, "kinetic_energy": "Ba 96%"}, {"frequency_cm-1": 88, "symmetry": "Bu (⊥ b)", "relative_intensity": 28, "raman_active": false, "kinetic_energy": "Ba 59%, Sb 21%, O 18%"}, {"frequency_cm-1": 88, "symmetry": "Bg", "relative_intensity": null, "raman_active": true, "kinetic_energy": "Ba 92%"}, {"frequency_cm-1": 92, "symmetry": "Au (∥ b)", "relative_intensity": 0, "raman_active": false, "kinetic_energy": "Ba 94%"}, {"frequency_cm-1": 96, "symmetry": "Bg", "relative_intensity": null, "raman_active": true, "kinetic_energy": "Ba 85%"}, {"frequency_cm-1": 97, "symmetry": "Au (∥ b)", "relative_intensity": 6, "raman_active": false, "kinetic_energy": "Ba 91%"}, {"frequency_cm-1": 98, "symmetry": "Ag", "relative_intensity": null, "raman_active": true, "kinetic_energy": "Ba 82%, O 17%"}, {"frequency_cm-1": 99, "symmetry": "Bu (⊥ b)", "relative_intensity": 8, "raman_active": false, "kinetic_energy": "Ba 73%, O 17%"}, {"frequency_cm-1": 104, "symmetry": "Ag", "relative_intensity": null, "raman_active": true, "kinetic_energy": "Ba 78%, O 18%"}, {"frequency_cm-1": 105, "symmetry": "Bu (⊥ b)", "relative_intensity": 8, "raman_active": false, "kinetic_energy": "O 52%, Ba 38%"}, {"frequency_cm-1": 106, "symmetry": "Bg", "relative_intensity": null, "raman_active": true, "kinetic_energy": "Ba 88%"}, {"frequency_cm-1": 109, "symmetry": "Ag", "relative_intensity": null, "raman_active": true, "kinetic_energy": "O 65%, Ba 30%"}, {"frequency_cm-1": 109, "symmetry": "Bu (⊥ b)", "relative_intensity": 3, "raman_active": false, "kinetic_energy": "O 72%, Ba 22%"}, {"frequency_cm-1": 110, "symmetry": "Au (∥ b)", "relative_intensity": 14, "raman_active": false, "kinetic_energy": "Ba 53%, O 27%, Sb 18%"}, {"frequency_cm-1": 115, "symmetry": "Au (∥ b)", "relative_intensity": 21, "raman_active": false, "kinetic_energy": "Ba 55%, O 21%, Sb 18%"}, {"frequency_cm-1": 119, "symmetry": "Bg", "relative_intensity": null, "raman_active": true, "kinetic_energy": "Ba 40%, O 31%, Sb 29%"}, {"frequency_cm-1": 119, "symmetry": "Ag", "relative_intensity": null, "raman_active": true, "kinetic_energy": "O 72%, Ba 21%"}, {"frequency_cm-1": 120, "symmetry": "Bu (⊥ b)", "relative_intensity": 23, "raman_active": false, "kinetic_energy": "Ba 61%, Sb 19%, O 16%"}, {"frequency_cm-1": 141, "symmetry": "Bg", "relative_intensity": null, "raman_active": true, "kinetic_energy": "Sb 62%, O 20%, Ba 18%"}, {"frequency_cm-1": 160, "symmetry": "Au (∥ b)", "relative_intensity": 0, "raman_active": false, "kinetic_energy": "O 99%"}, {"frequency_cm-1": 160, "symmetry": "Ag", "relative_intensity": null, "raman_active": true, "kinetic_energy": "O 74%, Sb 20%"}, {"frequency_cm-1": 169, "symmetry": "Bg", "relative_intensity": null, "raman_active": true, "kinetic_energy": "O 81%, Sb 15%"}, {"frequency_cm-1": 181, "symmetry": "Au (∥ b)", "relative_intensity": 3, "raman_active": false, "kinetic_energy": "O 89%"}, {"frequency_cm-1": 186, "symmetry": "Au (∥ b)", "relative_intensity": 0, "raman_active": false, "kinetic_energy": "Mn 70%, O 18%"}, {"frequency_cm-1": 188, "symmetry": "Bu (⊥ b)", "relative_intensity": 4, "raman_active": false, "kinetic_energy": "O 87%"}, {"frequency_cm-1": 201, "symmetry": "Bu (⊥ b)", "relative_intensity": 0, "raman_active": false, "kinetic_energy": "Mn 51%, O 41%"}, {"frequency_cm-1": 201, "symmetry": "Au (∥ b)", "relative_intensity": 0, "raman_active": false, "kinetic_energy": "Mn 57%, O 37%"}, {"frequency_cm-1": 205, "symmetry": "Bg", "relative_intensity": null, "raman_active": true, "kinetic_energy": "Sb 66%, O 32%"}, {"frequency_cm-1": 207, "symmetry": "Ag", "relative_intensity": null, "raman_active": true, "kinetic_energy": "Sb 64%, O 35%"}, {"frequency_cm-1": 209, "symmetry": "Bu (⊥ b)", "relative_intensity": 34, "raman_active": false, "kinetic_energy": "Mn 84%"}, {"frequency_cm-1": 212, "symmetry": "Au (∥ b)", "relative_intensity": 30, "raman_active": false, "kinetic_energy": "Mn 85%"}, {"frequency_cm-1": 220, "symmetry": "Bu (⊥ b)", "relative_intensity": 36, "raman_active": false, "kinetic_energy": "Mn 83%"}, {"frequency_cm-1": 224, "symmetry": "Bg", "relative_intensity": null, "raman_active": true, "kinetic_energy": "O 100%"}, {"frequency_cm-1": 229, "symmetry": "Bu (⊥ b)", "relative_intensity": 0, "raman_active": false, "kinetic_energy": "O 95%"}, {"frequency_cm-1": 235, "symmetry": "Bu (⊥ b)", "relative_intensity": 0, "raman_active": false, "kinetic_energy": "Sb 43%, Mn 33%, O 25%"}, {"frequency_cm-1": 236, "symmetry": "Au (∥ b)", "relative_intensity": 0, "raman_active": false, "kinetic_energy": "Sb 46%, Mn 30%, O 24%"}, {"frequency_cm-1": 269, "symmetry": "Bu (⊥ b)", "relative_intensity": 0, "raman_active": false, "kinetic_energy": "O 97%"}, {"frequency_cm-1": 275, "symmetry": "Au (∥ b)", "relative_intensity": 0, "raman_active": false, "kinetic_energy": "O 98%"}, {"frequency_cm-1": 277, "symmetry": "Ag", "relative_intensity": null, "raman_active": true, "kinetic_energy": "Sb 67%, O 33%"}, {"frequency_cm-1": 279, "symmetry": "Au (∥ b)", "relative_intensity": 16, "raman_active": false, "kinetic_energy": "O 91%"}, {"frequency_cm-1": 283, "symmetry": "Bu (⊥ b)", "relative_intensity": 19, "raman_active": false, "kinetic_energy": "O 90%"}, {"frequency_cm-1": 294, "symmetry": "Bu (⊥ b)", "relative_intensity": 100, "raman_active": false, "kinetic_energy": "O 69%, Sb 29%"}, {"frequency_cm-1": 299, "symmetry": "Au (∥ b)", "relative_intensity": 0, "raman_active": false, "kinetic_energy": "Sb 64%, Mn 23%"}, {"frequency_cm-1": 302, "symmetry": "Bg", "relative_intensity": null, "raman_active": true, "kinetic_energy": "O 98%"}, {"frequency_cm-1": 305, "symmetry": "Ag", "relative_intensity": null, "raman_active": true, "kinetic_energy": "O 97%"}, {"frequency_cm-1": 312, "symmetry": "Ag", "relative_intensity": null, "raman_active": true, "kinetic_energy": "O 95%"}, {"frequency_cm-1": 313, "symmetry": "Bg", "relative_intensity": null, "raman_active": true, "kinetic_energy": "O 95%"}, {"frequency_cm-1": 365, "symmetry": "Bg", "relative_intensity": null, "raman_active": true, "kinetic_energy": "O 92%"}, {"frequency_cm-1": 381, "symmetry": "Ag", "relative_intensity": null, "raman_active": true, "kinetic_energy": "O 78%, Sb 22%"}, {"frequency_cm-1": 383, "symmetry": "Au (∥ b)", "relative_intensity": 50, "raman_active": false, "kinetic_energy": "O 76%, Sb 23%"}, {"frequency_cm-1": 384, "symmetry": "Bg", "relative_intensity": null, "raman_active": true, "kinetic_energy": "O 80%, Sb 20%"}, {"frequency_cm-1": 384, "symmetry": "Bu (⊥ b)", "relative_intensity": 50, "raman_active": false, "kinetic_energy": "O 76%, Sb 22%"}, {"frequency_cm-1": 388, "symmetry": "Ag", "relative_intensity": null, "raman_active": true, "kinetic_energy": "O 78%, Sb 21%"}, {"frequency_cm-1": 401, "symmetry": "Au (∥ b)", "relative_intensity": 0, "raman_active": false, "kinetic_energy": "O 85%"}, {"frequency_cm-1": 412, "symmetry": "Bg", "relative_intensity": null, "raman_active": true, "kinetic_energy": "O 99%", "motion": "stretches Sb–O"}, {"frequency_cm-1": 413, "symmetry": "Bu (⊥ b)", "relative_intensity": 0, "raman_active": false, "kinetic_energy": "O 98%", "motion": "stretches Sb–O"}, {"frequency_cm-1": 417, "symmetry": "Ag", "relative_intensity": null, "raman_active": true, "kinetic_energy": "O 97%", "motion": "stretches Sb–O"}, {"frequency_cm-1": 418, "symmetry": "Au (∥ b)", "relative_intensity": 0, "raman_active": false, "kinetic_energy": "O 96%", "motion": "stretches Sb–O"}, {"frequency_cm-1": 481, "symmetry": "Ag", "relative_intensity": null, "raman_active": true, "kinetic_energy": "O 96%", "motion": "stretches Sb–O"}, {"frequency_cm-1": 481, "symmetry": "Au (∥ b)", "relative_intensity": 16, "raman_active": false, "kinetic_energy": "O 95%", "motion": "stretches Sb–O"}, {"frequency_cm-1": 482, "symmetry": "Bu (⊥ b)", "relative_intensity": 21, "raman_active": false, "kinetic_energy": "O 95%", "motion": "stretches Sb–O"}, {"frequency_cm-1": 483, "symmetry": "Bg", "relative_intensity": null, "raman_active": true, "kinetic_energy": "O 96%", "motion": "stretches Sb–O"}, {"frequency_cm-1": 501, "symmetry": "Bu (⊥ b)", "relative_intensity": 72, "raman_active": false, "kinetic_energy": "O 89%", "motion": "stretches Sb–O"}, {"frequency_cm-1": 576, "symmetry": "Bg", "relative_intensity": null, "raman_active": true, "kinetic_energy": "O 88%", "motion": "stretches Sb–O"}, {"frequency_cm-1": 602, "symmetry": "Ag", "relative_intensity": null, "raman_active": true, "kinetic_energy": "O 98%", "motion": "stretches Sb–O"}, {"frequency_cm-1": 603, "symmetry": "Au (∥ b)", "relative_intensity": 0, "raman_active": false, "kinetic_energy": "O 98%", "motion": "stretches Sb–O"}, {"frequency_cm-1": 625, "symmetry": "Bg", "relative_intensity": null, "raman_active": true, "kinetic_energy": "O 91%", "motion": "stretches Sb–O"}, {"frequency_cm-1": 625, "symmetry": "Ag", "relative_intensity": null, "raman_active": true, "kinetic_energy": "O 91%", "motion": "stretches Sb–O"}, {"frequency_cm-1": 626, "symmetry": "Ag", "relative_intensity": null, "raman_active": true, "kinetic_energy": "O 91%", "motion": "stretches Sb–O"}, {"frequency_cm-1": 627, "symmetry": "Bg", "relative_intensity": null, "raman_active": true, "kinetic_energy": "O 91%", "motion": "stretches Sb–O"}, {"frequency_cm-1": 651, "symmetry": "Au (∥ b)", "relative_intensity": 81, "raman_active": false, "kinetic_energy": "O 92%", "motion": "stretches Sb–O"}, {"frequency_cm-1": 651, "symmetry": "Bu (⊥ b)", "relative_intensity": 81, "raman_active": false, "kinetic_energy": "O 92%", "motion": "stretches Sb–O"}, {"frequency_cm-1": 652, "symmetry": "Bu (⊥ b)", "relative_intensity": 0, "raman_active": false, "kinetic_energy": "O 92%", "motion": "stretches Sb–O"}, {"frequency_cm-1": 652, "symmetry": "Au (∥ b)", "relative_intensity": 0, "raman_active": false, "kinetic_energy": "O 92%", "motion": "stretches Sb–O"}, {"frequency_cm-1": 691, "symmetry": "Bu (⊥ b)", "relative_intensity": 27, "raman_active": false, "kinetic_energy": "O 98%", "motion": "stretches Sb–O"}, {"frequency_cm-1": 722, "symmetry": "Au (∥ b)", "relative_intensity": 0, "raman_active": false, "kinetic_energy": "O 92%", "motion": "stretches Sb–O"}, {"frequency_cm-1": 726, "symmetry": "Bg", "relative_intensity": null, "raman_active": true, "kinetic_energy": "O 94%", "motion": "stretches Sb–O"}, {"frequency_cm-1": 730, "symmetry": "Ag", "relative_intensity": null, "raman_active": true, "kinetic_energy": "O 94%", "motion": "stretches Sb–O"}]}, "structure": {"cell": {"a": 5.917, "b": 10.242, "c": 14.63, "beta": 90.76}, "sites": [["Ba", "4e", 0, 0.0014, 0.25], ["Ba", "8f", 0.0052, 0.333, 0.5889], ["Mn", "4a", 0, 0, 0], ["Sb", "8f", 0.0087, 0.3337, 0.1526], ["O", "4e", 0, 0.4813, 0.25], ["O", "8f", 0.0188, 0.171, 0.0858], ["O", "8f", 0.2245, 0.4144, 0.4219], ["O", "8f", 0.2209, 0.2602, 0.2555], ["O", "8f", 0.2382, 0.0855, 0.9076]], "relaxed_in": "r²SCAN+U (U = 1.7 eV on Mn)", "starting_structure": "a calculated one from the Materials Project"}, "ground_state": {"method": "r²SCAN+U", "program": "dft", "energy_above_hull_meV_per_atom": 0, "magnetic_order": "antiferromagnetic"}, "notes_on_the_results": {"notes": ["The field's k-mesh was a little too coarse. So HSE06's response is corrected by half of the change that PBEsol+U shows from that mesh to a converged one, since HSE06's electronic permittivity changed by about that share in our tests. Uncorrected, the mean electronic permittivity is 3.79. In our tests HSE06's electronic permittivity was 5% below the measured one in MnO, and 7 to 25% below PBEsol+U's in four oxides.", "The second strongest line, at 651 cm⁻¹, is 81% as strong as the strongest, so a small error could make them change places.", "The Born charges, as means over directions and each element's atoms, are 2.77 for Ba, 2.74 for Mn, 4.18 for Sb and −2.16 for O. A line's dipole needn't follow from the mean Born charges, since their principal values run from −2.75 to −1.76 for O.", "The remaining notes are on the crystal's structure and ground state.", "A non-collinear magnetic order, of which none was calculated, is likely to be lower."]}, "run_times": {"this_property": ["r²SCAN+U finite-difference Γ-point phonons with their ground state (60 atoms, 24 k-points, spin-polarised): 4.4 h on 16 vCPUs (AMD EPYC).", "r²SCAN+U single point with Berry-phase polarisation, 46 runs (60 atoms, 30 k-points, spin-polarised): 9.0 to 25 min each on 16 vCPUs (AMD EPYC), summing to 11 h.", "HSE06 single point (60 atoms, 6 k-points, spin-polarised): 2.0 min on 16 vCPUs (AMD EPYC).", "HSE06 DFPT permittivity and Born charges with their ground state (60 atoms, 6 k-points, spin-polarised): 2.0 h on 32 vCPUs (AMD EPYC).", "PBEsol+U single point, 2 runs (60 atoms, spin-polarised): 23 s (12 k-points) and 54 s (48 k-points) on 16 vCPUs (AMD EPYC).", "PBEsol+U single point with band energies, 2 runs (60 atoms, 48 k-points, spin-polarised): 47 s (bands at 5 k-points) and 2.9 min (bands at 46 k-points) on 16 vCPUs (AMD EPYC).", "PBEsol+U DFPT permittivity and Born charges with their ground state (60 atoms, 6 k-points, spin-polarised): 15 min on 16 vCPUs (AMD EPYC).", "PBEsol+U DFPT permittivity and Born charges with their ground state (60 atoms, 24 k-points, 64-point k-mesh for the field's response in a reduced basis, spin-polarised): 23 min on 32 vCPUs (AMD EPYC).", "Together these used 336 vCPU-hours."]}}